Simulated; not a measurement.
{"property": "capture of carriers at a defect's level", "host": "wurtzite GaN", "formula": "GaN", "space_group": "P6_3mc", "defect": "In on a site of Ga next to a vacancy of N", "symbol": "In_Ga–v_N", "level": "(+1/0)", "series": ["Capture at the levels of In_Ga–v_N in wurtzite GaN", "Capture at the (+1/0) level of In_Ga in wurtzite GaN, alone and with a neighbouring defect", "Capture at the (+1/0) level of v_N in wurtzite GaN, alone and with a neighbouring defect"], "method": "Every value is calculated by DFT, and not measured, in our plane-wave PAW DFT code. Each is under its method's name: the screened hybrid HSE06; DD-r²SCAN, which is r²SCAN with a share of 1/ε∞ = 0.184 of unscreened exact exchange; the middle-range hybrid HISS; or plain r²SCAN, whose gap is too narrow. The cell has 156 sites, on r²SCAN's lattice, with one mean-value k-point and smooth cutoffs centred on 480 eV (HSE06 and HISS) and 510 eV (DD-r²SCAN and r²SCAN). Each charge's start came from a search of many sites, shapes and spins in r²SCAN and HSE06, on an earlier build. HSE06 relaxed those starts. To find two states that a downhill path joins, one charge's structure is then given the other charge and relaxed. Each method relaxed both states at those spins, and followed each along the line through the minima, with closed shells kept unpolarised. Lower electronic states were searched for at both minima's structures, and not at the other points. The points take a looser SCF tolerance than the default, which moved a test's energy by under 0.2 meV. Where the carrier leaves its orbital on the defect, the difference of the two curves is extended as a straight line. Levels have Kumagai and Oba's correction (Phys. Rev. B 89, 195205), and count from that method's own band edges. The ions beyond the cell are added, as a second vibration that a point charge displaces, to the relaxation energies, Huang–Rhys factors, light, barriers and cross-sections. Cross-sections follow Alkauskas, Yan and Van de Walle (Phys. Rev. B 90, 075202), on each method's anharmonic curves. All take HSE06's electron–phonon coupling with the bands within 26 meV of the edge, uncorrected for the cell's charge, and a point charge's Sommerfeld factor at HSE06's harmonic mean mass. That analysis is by our own code. There is no spin–orbit coupling, dispersion term, vibrational entropy or narrowing of the gap by vibrations.", "lab_check": {"result": "This kind missed most of the marks that were set before it was compared with measurements. Only its levels passed. The figures are HSE06's, mostly for Si, Ge and GaN, and no gate oxide or silicon nitride was checked.", "levels": "Passed in HSE06 and DD-r²SCAN, and missed in the other two. 55 of 57 were found, and missed by 0.13 eV on average (10% of the gap), and by up to 0.67. DD-r²SCAN's missed by 0.13, HISS's by 0.18 and r²SCAN's by 0.28. Differences within a host missed by 0.14 eV, which is 90% of their mean size, though those over 0.2 eV had the right sign in 93% of pairs. The only three in oxides (Ga₂O₃ and ZnO) were all about 0.4 eV too shallow (34 to 71% of their depth). HSE06's gaps of GaN and AlN are 8% too narrow, and the other hybrids' 5 to 16% too wide. Oxides' gaps may be further off.", "relaxation_energies": "Missed. 20 were too large by 0.17 eV on average (53% of the measured mean), as an offset and not a factor, and the other hybrids' were larger still. In GaN about 0.07 eV of that comes from how the measured ones are defined. Changes within a host were good to 28%, and those over 0.1 eV had the right sign in 96% of pairs. Ten phonon energies were 37% too low, largely as they leave out the ions beyond the cell.", "light": "Missed. All 16 energies were too low, by 0.45 eV on average (17%; DD-r²SCAN's missed by 12% and HISS's by 11%) and by up to 1.3 in ZnO, though changes over 0.2 eV within a host all had the right sign. Ten widths in GaN were within 11% on average, but their order was unreliable.", "cross_sections": "Missed badly. 30 of 44 got a value. The 16 that release under three times their relaxation energy were off by a median factor of 10, and by up to 10⁵. The other 14 were off by a median factor of about 6,000, and by up to 10¹⁰ or more, nearly all too low, as were all 7 at attractive centres.", "barriers": "Missed. The cross-sections' own had a value for only 11, which missed by 0.02 eV on average, or as much as their size. Of the 16 classical barriers on the curves, 8 were under 0.1 eV, and the rest were 0.12 to 2.3 eV. So a high barrier or a small cross-section here doesn't show that the real capture is slow."}, "known_error": "A random sample, of 69 levels of 25 defects, was repeated in HSE06 in a cell about twice as large, at one k-point. In gaps over 2 eV the levels moved by 0.3% of the gap on average, the relaxation energies by 1.5% of their mean and the barriers by 5% of theirs. In narrower gaps those were 1.3%, 7% and 27%, the last mostly in a few cases. Cross-sections typically moved under twofold, but at worst by over 10⁵ (in Ge). By the later, fuller set of those repeats, about one in nine distances between the minima, and one in seven Huang–Rhys factors, moved by 10% or more. Searching 26 crossings in all coordinates changed their barriers by about 20% of their mean, and lowered 5 by over 0.1 eV. In a small cell, VASP's HSE06 repeated 172 sums of the two relaxation energies to 0.3% of their mean in the wider gaps, and to 0.5% in the narrower. In one more it ended in another electronic state, and was 55% higher. A barrier that rests on an extended curve is rough. Searching 61 defects again, with three times the random moves, found a lower state at 7 of their 183 stable charges (4%).", "definitions": "Q is the mass-weighted distance along the straight line from the higher charge's minimum (x = 0) to the lower's (x = 1). A charge's relaxation energy is its energy at the other's structure above its own minimum. Its phonon energy is from the cell's curvature along Q about that minimum, and its Huang–Rhys factor counts the phonons in its relaxation. A barrier on the curves is the least classical energy at which the two states meet, with the carrier at its band's edge. Tunnelling or a crossing off the line can make a real activation energy far lower, and a repulsive centre's field adds to it. Marcus's is (released − λ)²/4λ, for the mean relaxation energy λ, where the two are within twofold. A capture is inverted if it releases more than the final charge's relaxation energy. Light's energies are vertical ones, between the level and that band's edge. They're given where they lie in the gap and both charges keep the carrier on the defect, and don't show that it glows. A width is at half height, for a Gaussian. It takes one vibration along the line for all those in the cell, and so is narrower than they would give wherever soft and stiff ones both take part. A cross-section is for direct capture by many phonons alone, into one final structure, and is the coefficient over √(3kT/m), with the density-of-states mass. It leaves out capture through excited or hydrogen-like states, other vibrations, Auger capture and light, so a real one can be far larger. The carrier is taken to be in its band, though many oxides trap holes by themselves. A host's atom between the sites, with an empty site beside it, has sometimes just swung aside by about 1 Å, with its bonds whole. A small v is a vacancy.", "notes_with_values_in_HSE06_unless_they_name_another_method": ["Some of these results are doubtful; see the notes after them."], "band_gap_eV": {"HSE06": 3.21, "DD-r²SCAN": 3.69, "HISS": 4.06, "r²SCAN": 2.36}, "level_above_valence_band_eV": {"HSE06": 3.05, "DD-r²SCAN": 3.24, "HISS": 3.55, "r²SCAN": 2.39}, "distance_between_the_minima_u½Å": {"HSE06": 2.62, "DD-r²SCAN": 2.63, "HISS": 2.65, "r²SCAN": 2.56}, "longest_move_of_an_atom_Å": {"HSE06": 0.14, "DD-r²SCAN": 0.15, "HISS": 0.15, "r²SCAN": 0.14}, "part_of_each_relaxation_energy_from_ions_beyond_the_cell_eV": 0.14, "states": [{"charge": 1, "net_spin_μB": 0, "structure_in_HSE06": "One In lies on a 4-fold site of Ga, with 3 N at 2.14 to 2.15 Å. A 4-fold site of N is empty, 1.65 Å from the In.", "relaxation_energy_eV": {"HSE06": 0.69, "DD-r²SCAN": 0.71, "HISS": 0.76, "r²SCAN": 0.64}, "phonon_energy_meV": {"HSE06": 26, "DD-r²SCAN": 26, "HISS": 27, "r²SCAN": 25}, "Huang_Rhys_factor": {"HSE06": 23.0, "DD-r²SCAN": 24.0, "HISS": 25.0, "r²SCAN": 22.0}}, {"charge": 0, "net_spin_μB": 1, "structure_in_HSE06": "One In lies 0.36 Å from a 4-fold site of Ga, with 3 N at 2.15 to 2.20 Å. A 4-fold site of N is empty, 1.60 Å from the In.", "relaxation_is_a_rough_one_from_an_extended_curve_in": "HSE06 and r²SCAN", "relaxation_energy_eV": {"HSE06": 0.65, "DD-r²SCAN": 0.67, "HISS": 0.72, "r²SCAN": 0.58}, "phonon_energy_meV": {"HSE06": 26, "DD-r²SCAN": 27, "HISS": 28, "r²SCAN": 25}, "Huang_Rhys_factor": {"HSE06": 21.0, "DD-r²SCAN": 21.0, "HISS": 22.0, "r²SCAN": 19.0}}], "electron_capture": {"reaction": "In_Ga–v_N(+1) + e⁻ → In_Ga–v_N(0)", "centre": "attractive", "energy_released_eV": {"HSE06": 0.16, "DD-r²SCAN": 0.45, "HISS": 0.51, "r²SCAN": -0.03}, "barrier_rests_on_an_extended_curve_in": "DD-r²SCAN and HISS", "barrier_on_the_curves_eV": {"DD-r²SCAN": 0.02, "HISS": 0.02}, "Marcus's_barrier_eV": {"HSE06": 0.1, "DD-r²SCAN": 0.02, "HISS": 0.02, "r²SCAN": 0.17}, "absorbed_light_that_frees_the_carrier_eV": {"HSE06": 0.85, "DD-r²SCAN": 1.16, "HISS": 1.27, "r²SCAN": 0.62}, "doubts_on_the_cross_section": "An attractive centre often captures much faster through its hydrogen-like states.", "direct_multiphonon_cross_section_at_300_K_cm²": {"HSE06": 3.2e-17, "DD-r²SCAN": 8.1e-16, "HISS": 8.8e-16, "r²SCAN": 1.2e-18}, "its_range_among_the_hybrids_in_decades": 1.4, "in_HSE06": {"coupling_eV_per_u½Å": 0.0057, "coupling_taken_at": "In_Ga–v_N(0)", "Sommerfeld_factor_at_300_K": 7.4, "coefficient_at_300_K_cm³_per_s": 8.3e-10, "cross_section_cm²": {"150 K": 9.8e-18, "450 K": 4.7e-17}, "its_activation_energy_near_300_K_eV": 0.03}}, "hole_capture": {"reaction": "In_Ga–v_N(0) + h⁺ → In_Ga–v_N(+1)", "centre": "neutral", "energy_released_eV": {"HSE06": 3.05, "DD-r²SCAN": 3.24, "HISS": 3.55, "r²SCAN": 2.39}, "barrier_on_the_curves_eV": {"DD-r²SCAN": "over 2.5", "HISS": "over 2.5"}, "Marcus's_barrier_eV": {"HSE06": 2.11, "DD-r²SCAN": 2.35, "HISS": "over 2.5", "r²SCAN": 1.29}, "emitted_light_eV": {"HSE06": 2.36, "DD-r²SCAN": 2.53, "HISS": 2.79, "r²SCAN": 1.75}, "its_width_at_0_K_eV": {"HSE06": 0.39, "DD-r²SCAN": 0.39, "HISS": 0.41, "r²SCAN": 0.38}, "doubts_on_the_cross_section": "In HSE06 the capture releases over three times its relaxation energy, where one vibration gives far too little, and other routes usually take over.", "direct_multiphonon_cross_section_at_300_K_cm²": {"HSE06": "under 1e-24", "DD-r²SCAN": "under 1e-24", "HISS": "under 1e-24", "r²SCAN": "under 1e-24"}, "in_HSE06": {"coupling_eV_per_u½Å": 0.013, "coupling_taken_at": "In_Ga–v_N(0)", "Sommerfeld_factor_at_300_K": 1.0}}, "agreement_between_methods": {"the_level_lies": {"in the gap's upper half": "HSE06, DD-r²SCAN and HISS", "outside the gap": "r²SCAN"}, "the_lower_barrier_on_the_curves_is": {"the electron's": "HSE06, DD-r²SCAN, HISS and r²SCAN"}, "the_electron's_capture_is": {"not inverted": "HSE06, DD-r²SCAN, HISS and r²SCAN"}, "the_hole's_capture_is": {"inverted": "HSE06, DD-r²SCAN, HISS and r²SCAN"}, "range_of_λ_among_the_hybrids_as_percent_of_its_mean": 10}, "atoms_in_HSE06": {"orbital_that_takes_the_carrier": "By Löwdin's projections at x = 0.5 and one k-point, which can make like atoms differ, it has 24% on Ga3 (mostly p), 12% on Ga2 (mostly p), 11% on Ga1 (mostly p), 8% on In1 (mostly p) and 7% on N4 (mostly p), and 7% on the half of the atoms that is furthest from the defect.", "bonds_and_near_distances_that_change_most_Å_from_+1_to_0": ["Ga1–Ga2 3.352 → 3.085", "Ga3–In1 3.082 → 2.858", "Ga1–Ga3 3.408 → 3.322", "Ga2–N7 1.916 → 1.974", "Ga1–N8 1.917 → 1.973", "Ga4–N4 1.985 → 1.929", "Ga3–N5 1.901 → 1.954", "Ga3–N6 1.901 → 1.953", "N3–In1 2.151 → 2.198"], "shortest_distances_between_a_vacancy's_neighbours_Å": ["Ga–In 3.08 → 2.86 (3.18 in the perfect crystal)", "Ga–In 3.03 → 2.95 (3.18 in the perfect crystal)", "Ga–In 3.03 → 2.96 (3.18 in the perfect crystal)", "Ga–Ga 3.35 → 3.09 (3.18 in the perfect crystal)", "Ga–Ga 3.41 → 3.32 (3.18 in the perfect crystal)", "Ga–Ga 3.41 → 3.32 (3.18 in the perfect crystal)"], "columns": "atom | place at x = 0, in Å from the defect's middle | move to x = 1, in Å | moments at x = 0 and 1, in μB | Bader charges likewise", "nearest_atoms": ["In1 | 0.00 -0.78 0.27 | 0.00 0.03 -0.08 | 0.00 0.10 | 1.00 1.10", "Ga1 | 1.68 1.74 0.41 | -0.13 0.01 0.04 | 0.00 0.12 | 1.42 1.28", "Ga2 | -1.68 1.74 0.41 | 0.13 0.02 0.04 | 0.00 0.12 | 1.42 1.28", "Ga3 | 0.00 0.77 -2.39 | 0.00 -0.09 0.11 | 0.00 0.20 | 1.47 1.21", "N1 | -1.67 -1.99 -0.31 | -0.01 -0.01 -0.01 | 0.00 0.02 | -1.66 -1.66", "N2 | 1.67 -1.99 -0.31 | 0.01 -0.01 -0.01 | 0.00 0.02 | -1.66 -1.66", "N3 | 0.00 -1.02 2.41 | 0.00 0.01 -0.04 | 0.00 0.00 | -1.66 -1.66", "N4 | 0.00 -1.08 -2.85 | 0.00 -0.08 -0.09 | 0.00 0.08 | -1.67 -1.68", "N5 | -1.59 1.70 -2.85 | 0.03 -0.01 -0.01 | 0.00 0.02 | -1.67 -1.68", "N6 | 1.60 1.70 -2.85 | -0.02 -0.01 -0.01 | 0.00 0.02 | -1.67 -1.68", "N7 | -3.18 0.78 -0.27 | 0.07 0.02 0.02 | 0.00 0.00 | -1.67 -1.67", "N8 | 3.19 0.78 -0.27 | -0.06 0.02 0.02 | 0.00 0.00 | -1.67 -1.67", "Ga4 | 0.00 -1.08 -4.84 | 0.00 -0.02 -0.04 | 0.00 0.01 | 1.69 1.69"]}, "curves_in_HSE06": {"columns": "x | Q in u½Å | the cell's energy in eV above its own minimum, of In_Ga–v_N(+1) | of In_Ga–v_N(0). Brackets mark a point that the curve leaves out, as one charge's electrons are changing their state there or before it, and a dash one that wasn't obtained.", "points": ["-2.25 | -5.89 | 2.593 | –", "-1.64 | -4.28 | 1.394 | –", "-1.06 | -2.78 | 0.595 | –", "-0.51 | -1.33 | 0.137 | (0.737)", "0.00 | 0.00 | 0.000 | (0.477)", "0.25 | 0.65 | 0.034 | 0.291", "0.50 | 1.31 | 0.136 | 0.134", "0.75 | 1.96 | 0.309 | 0.034", "1.00 | 2.62 | 0.551 | 0.000", "1.51 | 3.94 | 1.263 | 0.151", "2.00 | 5.24 | 2.253 | 0.613", "2.50 | 6.54 | 3.535 | 1.413", "3.00 | 7.86 | 5.162 | 2.618"]}, "host_crystal": {"primitive_cell_Å": ["3.1839 0.0000 0.0000", "-1.5920 2.7574 0.0000", "0.0000 0.0000 5.1846"], "supercell_matrix": [[3, -1, 1], [-2, -3, 2], [1, -2, -2]], "nearest_image_Å": 12.6, "means_over_directions_in_r²SCAN": {"optical_permittivity": 5.43, "static_permittivity": 9.95, "mean_longitudinal_optical_phonon_meV": 91}, "masses_of_one_band_and_valley_in_HSE06": {"electron": {"density_of_states": 0.2, "harmonic_mean": 0.2}, "hole": {"density_of_states": 1.4, "harmonic_mean": 0.51}}}, "notes_on_the_results": {"notes_with_values_in_HSE06_unless_they_name_another_method": ["In DD-r²SCAN and HISS the carrier changes its orbital on the defect between the minima. The curves keep to one orbital, so barriers beyond that change are less sure.", "In r²SCAN the level lies outside the gap, so one of the two charges would give up its carrier to a band."]}, "run_times": ["HSE06 relaxation and search for lower electronic states in our DFT code, 3 runs (155 atoms): 19 to 21 s each on one H100.", "HSE06 in our DFT code: both charges' relaxations, the points of both curves, and the searches for lower electronic states (155 atoms): 175 s on one H100.", "HSE06 relaxation of the perfect supercell, and band edges in the primitive cell, in our DFT code (156 atoms): 19 s on one H200.", "HSE06 electron–phonon couplings with the band edges in our DFT code (155 atoms): 121 s on one H100.", "DD-r²SCAN in our DFT code: both charges' relaxations, the points of both curves, and the searches for lower electronic states (155 atoms): 202 s on one H100.", "DD-r²SCAN relaxation of the perfect supercell, and band edges in the primitive cell, in our DFT code (156 atoms): 17 s on one H200.", "HISS in our DFT code: both charges' relaxations, the points of both curves, and the searches for lower electronic states (155 atoms): 205 s on one H100.", "HISS relaxation of the perfect supercell, and band edges in the primitive cell, in our DFT code (156 atoms): 28 s on one H200.", "r²SCAN in our DFT code: both charges' relaxations, the points of both curves, and the searches for lower electronic states (155 atoms): 857 s on 32 vCPUs (Intel Xeon).", "r²SCAN relaxation of the perfect supercell, and band edges in the primitive cell, in our DFT code (156 atoms): 12 s on one H200."]}